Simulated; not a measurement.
{"formula": "Ca3Cu8Ga", "space_group": "R3m", "property": "orbital make-up of the electronic states", "method": {"name": "r²SCAN, with Löwdin's projections of the states", "program": "our DFT code", "known_error": "In our tests on 61 crystals, our DFT code and VASP agreed within 0.05 eV on a centre and 1 point on a share nine times in ten, but another choice of orbitals often changes a share by 10 to 60% of itself, and typically moves a centre by 0.1 eV, or by 0.3 for an early metal's d and 0.7 for a metal's p."}, "notes": ["Our DFT code projects the states on free atoms' orbitals, made orthogonal by Löwdin's method, and our own script averages over energy, so counts and shares are approximate.", "A shell's centre is the mean energy of the middle 80% of its filled states, over all its element's atoms, and its marks are the means around their 10% and 90% points. Its count includes its share of the bonds, so a formally empty shell has one too.", "Energies are from the Fermi level, and states are counted down to −12 eV, or −17 for Ga 4s and Ga 4p. A shell may have gaps between its marks, so its centre is a mean and needn't be a level. Weight in a distant band can pull a mark far out, and the centre too.", "Densities of states are of both spins, and are converged to about 5%, except beside narrow peaks and in dips. Those at the Fermi level are averaged over about 0.1 eV, so beside a steep edge they take in its tail.", "The empty d shell of Ca is projected on for the shares, and not for the counts.", "The d shell of Ca is wide enough to take in part of the neighbours' states, so its weight at the Fermi level can be too high."], "caution": "Some of these results are doubtful; see the notes after them.", "structure": {"cell": {"a": 5.1, "c": 25.346}, "sites": [["Ca", "3a", 0, 0, 0], ["Ca", "3a", 0, 0, 0.1291], ["Ca", "3a", 0, 0, 0.5148], ["Cu", "3a", 0, 0, 0.3177], ["Cu", "3a", 0, 0, 0.8185], ["Cu", "9b", 0.168, 0.832, 0.3996], ["Cu", "9b", 0.1686, 0.8314, 0.9031], ["Ga", "3a", 0, 0, 0.6358]], "relaxed_in": "r²SCAN", "starting_structure": "a calculated one from the Alexandria database"}, "values": {"filled_shells": {"Cu 3d": {"electrons_per_atom": 9.8, "centre_eV": -3.16, "lower_mark_eV": -4.1, "upper_mark_eV": -2.2}, "Ga 4s": {"electrons_per_atom": 1.6, "centre_eV": -5.98, "lower_mark_eV": -8.2, "upper_mark_eV": -1.7}, "Ga 4p": {"electrons_per_atom": 3.0, "centre_eV": -2.48, "lower_mark_eV": -5.6, "upper_mark_eV": -0.4}}, "states_at_the_fermi_level_per_eV_per_atom": 0.43, "mean_states_per_eV_per_atom_in_ranges_from_the_fermi_level": {"−1.5 to 0 eV": 0.37, "−0.3 to 0 eV": 0.37, "0 to 0.3 eV": 0.39, "0 to 1.5 eV": 0.41}, "shares_at_the_fermi_level_percent": {"Ca 3d": 26, "Cu 3d": 16, "Ga 4p": 13, "Ga 4s": 1, "the rest": 44}, "states_at_the_fermi_level_per_eV_per_atom_of_its_element": {"Ca 3d": 0.44, "Cu 3d": 0.11, "Ga 4s": 0.064, "Ga 4p": 0.68}}, "ground_state": {"method": "r²SCAN", "program": "our DFT code", "energy_above_hull_meV_per_atom": 96, "magnetic_order": "none"}, "notes_on_the_results": {"notes": ["Within 1.5 eV of the Fermi level the density of states, per eV and atom and averaged over about 0.1 eV, is highest (0.49) at −0.70 eV. Within 1.5 eV of the Fermi level it is lowest (0.28) at the lower end of that range.", "The rest of the states lies in shells that aren't named, such as most elements' outer s, or in no orbital, as between the atoms. At the Fermi level it is so large that the named shells are a poor description. Most metals' empty p shells aren't projected on, so their neighbours' counts and shares take in part of that weight."]}, "run_times": {"this_property": ["Our DFT code, r²SCAN single point with density of states, 2 runs (12 atoms, 8×8×8 k-mesh, 15×15×15 k-mesh for the density of states): 49 s to 2.3 min each on 16 vCPUs.", "Of these, the runs added for the analysis of the shells (methods run: r²SCAN) used 13 vCPU-minutes.", "Of these, the runs added for the analysis of the Fermi level (methods run: r²SCAN) used 37 vCPU-minutes.", "A calculation may also rest on runs that weren't added for it."]}}